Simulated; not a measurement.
{"formula": "Li4CuPu3Se8", "space_group": "C2/m", "property": "orbital make-up of the electronic states", "method": {"name": "r²SCAN, with Löwdin's projections of the states", "program": "our DFT code", "known_error": "In our tests on 61 crystals, our DFT code and VASP agreed within 0.05 eV on a centre and 1 point on a share nine times in ten, but another choice of orbitals often changes a share by 10 to 60% of itself, and typically moves a centre by 0.1 eV, or by 0.3 for an early metal's d and 0.7 for a metal's p."}, "notes": ["Our DFT code projects the states on free atoms' orbitals, made orthogonal by Löwdin's method, and our own script averages over energy, so counts and shares are approximate.", "A shell's centre is the mean energy of the middle 80% of its filled states, over all its element's atoms, and its marks are the means around their 10% and 90% points. Its count includes its share of the bonds, so a formally empty shell has one too.", "Energies are from the Fermi level, and states are counted down to −12 eV, or −17 for Pu 6d and Se 4p. A shell may have gaps between its marks, so its centre is a mean and needn't be a level. Weight in a distant band can pull a mark far out, and the centre too.", "In reality the 5f states of Pu are much changed by spin–orbit coupling and by correlation, which are left out, so their figures are only a rough guide.", "Densities of states are of both spins, and are converged to about 5%, except beside narrow peaks and in dips. Those at the Fermi level are averaged over about 0.1 eV, so beside a steep edge they take in its tail.", "The rest of the states lies in shells that aren't named, such as most elements' outer s, or in no orbital, as between the atoms. Most metals' empty p shells aren't projected on, so their neighbours' counts and shares take in part of that weight.", "The d shell of Pu is wide enough to take in part of the neighbours' states, so its weight in the filled states and at the Fermi level can be too high.", "These states are calculated without spin–orbit coupling, which would split Se 4p.", "The remaining notes are on the crystal's structure and ground state.", "A partly filled 5f shell has several states in r²SCAN, and a calculation can end in one that is up to 0.1 eV per atom above the lowest, with another gap and another ranking of the magnetic orders.", "r²SCAN puts the filled 5f levels of plutonium too high and the empty ones too low, which can close a gap.", "r²SCAN can give a metal moments that are too large, or that the real one lacks, and can choose the wrong order."], "caution": "The crystal's structure or ground state is in some doubt; see the notes after the results.", "structure": {"cell": {"a": 13.812, "b": 8.019, "c": 7.918, "beta": 123}, "sites": [["Li", "2a", 0, 0, 0], ["Li", "2b", 0, 0.5, 0], ["Li", "4f", 0.25, 0.25, 0.5], ["Cu", "2c", 0, 0, 0.5], ["Pu", "2d", 0, 0.5, 0.5], ["Pu", "4e", 0.25, 0.25, 0], ["Se", "4i", 0.249, 0, 0.2589], ["Se", "4i", 0.273, 0, 0.769], ["Se", "8j", 0.0027, 0.222, 0.733]], "relaxed_in": "r²SCAN", "starting_structure": "a calculated one from the Alexandria database"}, "values": {"filled_shells": {"Cu 3d": {"electrons_per_atom": 9.6, "centre_eV": -2.48, "lower_mark_eV": -3.7, "upper_mark_eV": -1.4}, "Pu 6d": {"electrons_per_atom": 2.2, "centre_eV": null, "lower_mark_eV": null, "upper_mark_eV": -1.7}, "Pu 5f": {"electrons_per_atom": 5.2, "centre_eV": -1.23, "lower_mark_eV": -2.3, "upper_mark_eV": -0.3}, "Se 4p": {"electrons_per_atom": 4.7, "centre_eV": -2.56, "lower_mark_eV": -4.0, "upper_mark_eV": -1.1}}, "states_at_the_fermi_level_per_eV_per_atom": 0.47, "mean_states_per_eV_per_atom_in_ranges_from_the_fermi_level": {"−1.5 to 0 eV": 0.81, "−0.3 to 0 eV": 0.42, "0 to 0.3 eV": 0.38, "0 to 1.5 eV": 0.33}, "shares_at_the_fermi_level_percent": {"Pu 5f": 93, "Se 4p": 4, "Pu 6d": 2, "the rest": 1}, "states_at_the_fermi_level_per_eV_per_atom_of_its_element": {"Cu 3d": 0.018, "Pu 6d": 0.04, "Pu 5f": 2.31, "Se 4p": 0.038}}, "ground_state": {"method": "r²SCAN", "program": "our DFT code", "energy_above_hull_meV_per_atom": 49, "magnetic_order": "antiferromagnetic"}, "notes_on_the_results": {"notes": ["Part of Pu 6d lies far down, among the s bands, which pull its lower mark down to −12.7 eV, and can pull its centre too, which comes out at −4.58 eV, so neither is given as a value.", "Within 1.5 eV of the Fermi level the density of states, per eV and atom and averaged over about 0.1 eV, is highest (1.48) at −1.20 eV. Unaveraged, it is under 0.002, as in a gap or a very light band, from about +1.02 to +1.47 eV.", "The remaining notes are on the crystal's structure and ground state.", "The ground state's moments on plutonium are the spins alone, without the orbital moments that spin–orbit coupling brings. The real moments on plutonium, and their order, may be quite different, or they may vanish."]}, "run_times": {"this_property": ["Our DFT code, r²SCAN single point with density of states (32 atoms, 5×5×5 k-mesh, 10×10×10 k-mesh for the density of states, spin-polarised): 15 min on 16 vCPUs (Intel Xeon)."]}}